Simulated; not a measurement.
{"formula": "BaScMgPt2", "space_group": "I-4m2", "property": "plasma frequency and Fermi velocity", "method": {"name": "r²SCAN", "program": "The DFT code and BoltzTraP2 26.3.1", "known_error": "In our tests on 28 metals, its plasma frequencies missed the measured ones by 13% in the median and were mostly too high, most of all in the magnets Fe and FeSn, at 1.7 and 2.6 times the measured."}, "notes": ["BoltzTraP2 interpolated the bands from 161 irreducible k-points. The sums over the Fermi surface are at 300 K, without spin–orbit coupling. The plasma frequency is Drude's, unscreened. All electrons are taken to have one mean free path λ, which isn't calculated. Correlations that make electrons heavier are left out."], "structure": {"cell": {"a": 4.421, "c": 12.015}, "sites": [["Ba", "2a", 0, 0, 0], ["Sc", "2c", 0, 0.5, 0.25], ["Mg", "2d", 0, 0.5, 0.75], ["Pt", "4e", 0, 0, 0.3822]], "relaxed_in": "r²SCAN", "starting_structure": "a calculated one from the Alexandria database"}, "values": {"plasma_frequency_eV": 3.28, "rms_fermi_velocity_1e5_m_per_s": 4.66, "resistivity_times_mean_free_path_1e-16_ohm_m2": 23.2, "lowest_plasma_frequency_eV": 2.93, "highest_plasma_frequency_eV": 3.89, "resistivity_times_mean_free_path_along_best_axis_1e-16_ohm_m2": 17.9, "resistivity_times_mean_free_path_along_worst_axis_1e-16_ohm_m2": 27.2}, "ground_state": {"method": "r²SCAN", "program": "dft", "energy_above_hull_meV_per_atom": 42, "magnetic_order": "none"}, "notes_on_the_results": {"notes": ["The plasma frequency is 2.93 eV in the ab plane and 3.89 along c, with a root mean square of 3.28. On their own k-mesh, these sums have 0.45 states per eV and atom at the Fermi level.", "The resistivity times λ is 27.2 × 10⁻¹⁶ Ω m² in the ab plane and 17.9 along c, with a harmonic mean of 23.2."]}, "run_times": {"this_property": ["r²SCAN single point with band energies, 3 runs (5 atoms, 400 k-points): from 18 s (bands at 87 k-points) to 27 s (bands at 320 k-points) on 4 vCPUs (AMD EPYC), summing to 72 s.", "BoltzTraP2, band interpolation and Boltzmann transport, 2 runs (5 atoms, 4 bands): 5 s (161 irreducible k-points) and 6 s (87 irreducible k-points) on 4 vCPUs (AMD EPYC).", "Together these used 5.5 vCPU-minutes."]}}